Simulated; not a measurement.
{"reaction": "[GaH2I]2 → 2 GaH2I", "what": "Splitting the dimer of dihydridoiodogallium, in the gas", "about": "Each species is calculated as one uncharged molecule in vacuum, in its lowest form found, whatever its form in a real solid, liquid or vapour. Molecules are chosen to fill series, and some have never been made.", "series": ["Splitting the dimer of MH2I, in the gas", "Splitting the dimer of GaIZ2, in the gas", "Splitting the dimer of GaH2Z, in the gas"], "method": {"program": "The DFT code, in Gaussian basis sets, with all electrons and scalar relativity (X2C).", "structures": "Shapes, conformers and spins were searched with the learned potential OrbMol-v2. The lowest few of each spin were then relaxed in PBE0-D3(BJ), which also gave the harmonic vibrations. That used x2c-TZVPPall on C and H, and the energies' basis on other atoms.", "energies": "Single points on those structures, each with a search for lower electronic states, in x2c-TZVPPall (quadruple zeta from K on) with added diffuse functions, and with no counterpoise correction. Open shells are unrestricted, and so is a singlet where that lowers it. Each species has the spin that is lowest in ωB97M-V, which is the main method. ωB97M(2) is a double hybrid.", "CCSD(T)": "On restricted Hartree–Fock orbitals, in x2c-TZVPPall, plus MP2's change on going to x2c-QZVPPall with added diffuse functions. Hf to Hg instead have cc-pwCVTZ-PP and cc-pwCVQZ-PP, with core potentials. The valence is correlated, with any shells just under it, and the rest is frozen. It isn't extrapolated to a complete basis.", "thermal_terms": "An ideal gas at 1 bar, of rigid rotors with PBE0-D3(BJ)'s unscaled harmonic vibrations. The entropy of modes under about 100 cm⁻¹ is damped by Grimme's formula. Only one conformer counts, so entropies and free energies of floppy molecules are rough. All the methods share these terms, and the spin–orbit shift.", "charges_and_bond_orders": "Intrinsic charges and spin populations come from the DFT code's own form of intrinsic atomic orbitals, and bond orders are Wiberg–Mayer indices in similar orbitals.", "spin_orbit_coupling": "Its shift is that of self-consistent two-component PBE0, in a triple-zeta basis with spin–orbit core potentials on heavy atoms. A light degenerate radical has its first-order lowering instead, and a free F, Cl or Br atom has its hydride's shift plus that lowering (an atom's from the DFT code's built-in PBE atom)."}, "check_against_measurements": "This reaction counts as unchecked, as the check had too few cases like it. On 20 measured enthalpies of splitting dimers (halides of Li, Na, K, Al, Ga, In, Sn and Fe, and Al2Me6), ωB97M-V is off by a mean of 5 kJ/mol (3.1%), and passes the marks that were set beforehand.", "check_of_the_search": "Of 139 random reactions that were searched again, with 2.5 times the effort and other random starts, 0 of 263 species and 2 of 32 saddles came out over 4 kJ/mol lower. The largest fall in a barrier was 41 kJ/mol (13%). The reaction enthalpies moved by a mean of 0.1 kJ/mol (0.04%). That leaves out 1 whose repeat hadn't ended.", "products_less_reactants": {"enthalpy_at_298_K_kJ_per_mol": {"ωB97M-V": 91.8, "PBE0-D3(BJ)": 99.8, "r²SCAN-D4": 97.5, "ωB97M(2)": 92.8, "CCSD(T)": 94.4}, "agreement": "The 5 values agree on its sign. They span 8 kJ/mol, or 9% of ωB97M-V's.", "its_parts_kJ_per_mol": {"ωB97M-V electronic energy": 99.1, "spin–orbit shift": -0.7, "PBE0-D3(BJ) zero-point energy": -6.6, "heating to 298 K": -0.1}, "PBE0-D3(BJ)_entropy_at_298_K_J_per_mol_K": 162, "ωB97M-V_Gibbs_energy_at_1_bar_kJ_per_mol": {"298 K": 43, "500 K": 9, "700 K": -25}, "D3(BJ)_dispersion's_part_of_PBE0's_value_kJ_per_mol": 15.1}, "ceilings_on_the_rate": {"method": "A rough ceiling, as no path was searched: the equilibrium constant, times the rate at which the two products would rejoin if every collision of hard spheres 5 Å across did so, and at most kT/h. A barrier to rejoining, a change of spin or the need to line up makes the real rate lower, perhaps by powers of ten. It's the forward rate alone, in the high-pressure limit, so a small molecule at a reactor's pressure can be far slower, and a surface far faster. The rates aren't checked against measurements, and an error of 10 kJ/mol changes one 8-fold at 300 °C. The methods share their entropies, whose error can be tenfold too, and isn't in the spread.", "200 °C": {"log10_of_the_rate_per_s": {"ωB97M-V": 7.8, "PBE0-D3(BJ)": 6.9, "r²SCAN-D4": 7.2, "ωB97M(2)": 7.7, "CCSD(T)": 7.5}, "spread_across_methods_in_powers_of_ten": 0.9, "in_ωB97M-V": {"set_by": "the products' parting", "ΔH_kJ_per_mol": 89, "log10_of_the_prefactor_of_exp(−ΔH/RT)_per_s": 17.7}}, "300 °C": {"log10_of_the_rate_per_s": {"ωB97M-V": 9.6, "PBE0-D3(BJ)": 8.8, "r²SCAN-D4": 9.0, "ωB97M(2)": 9.5, "CCSD(T)": 9.3}, "spread_across_methods_in_powers_of_ten": 0.7, "in_ωB97M-V": {"set_by": "the products' parting", "ΔH_kJ_per_mol": 88, "log10_of_the_prefactor_of_exp(−ΔH/RT)_per_s": 17.6}}, "400 °C": {"log10_of_the_rate_per_s": {"ωB97M-V": 10.8, "PBE0-D3(BJ)": 10.2, "r²SCAN-D4": 10.3, "ωB97M(2)": 10.7, "CCSD(T)": 10.6}, "spread_across_methods_in_powers_of_ten": 0.6, "in_ωB97M-V": {"set_by": "the products' parting", "ΔH_kJ_per_mol": 86, "log10_of_the_prefactor_of_exp(−ΔH/RT)_per_s": 17.5}}}, "species": [{"species": "[GaH2I]2", "name": "dihydridoiodogallium dimer", "formula": "H4Ga2I2", "spin": "singlet", "starts_relaxed": {"by the learned potential": 48, "by DFT, until clearly higher": 7}, "in_PBE0-D3(BJ)": {"bonds_to_the_centre": [{"ligand": "H", "count": 4, "distances_Å": {"Ga–H": 1.537}, "bond_order": 0.94, "relaxed_force_constant_N_per_m": 241, "ligand's_intrinsic_charge_e": -0.12}, {"ligand": "I", "count": 2, "binds": "bridging", "distances_Å": {"Ga–I": [2.709, 2.71]}, "sum_of_those_bonds'_orders": 1.34, "ligand's_intrinsic_charge_e": -0.06}], "angles_degrees": {"H–Ga–H": [134], "H–Ga–I": [105, 106], "I–Ga–I": [94]}, "distance_between_the_centres_Å": 3.491, "bond_order_between_the_centres": 0.05, "centre's_charge_e": {"intrinsic": 0.31, "Bader": 1.15}, "dipole_moment_D": 0.16, "highest_filled_level_eV": -7.72, "orbital_gap_eV": 6.19, "zero_point_energy_kJ_per_mol": 79.5, "entropy_at_298_K_J_per_mol_K": 406, "strongest_harmonic_infrared_bands_[cm⁻¹,km/mol]": [[175, 34], [668, 314], [687, 422], [2029, 135], [2053, 254]], "atoms_Å": "Ga 0.000 0.000 0.000; H -1.005 1.076 0.442; H 1.528 -0.020 -0.175; I -0.559 -2.212 1.462; Ga -0.303 -3.334 -0.991; H 1.214 -3.476 -1.203; H -1.492 -4.294 -1.155; I -0.976 -1.057 -2.298"}}, {"species": "GaH2I", "name": "dihydridoiodogallium", "formula": "H2GaI", "spin": "singlet", "starts_relaxed": {"by the learned potential": 16, "by DFT, until clearly higher": 3}, "in_PBE0-D3(BJ)": {"bonds_to_the_centre": [{"ligand": "H", "count": 2, "distances_Å": {"Ga–H": 1.543}, "bond_order": 0.92, "relaxed_force_constant_N_per_m": 238, "ligand's_intrinsic_charge_e": -0.14}, {"ligand": "I", "count": 1, "distances_Å": {"Ga–I": 2.487}, "bond_order": 1.17, "relaxed_force_constant_N_per_m": 162, "ligand's_intrinsic_charge_e": -0.17}], "angles_degrees": {"H–Ga–H": [129], "H–Ga–I": [116]}, "centre's_charge_e": {"intrinsic": 0.45, "Bader": 1.16}, "dipole_moment_D": 1.65, "highest_filled_level_eV": -7.46, "orbital_gap_eV": 5.47, "zero_point_energy_kJ_per_mol": 36.4, "entropy_at_298_K_J_per_mol_K": 284, "strongest_harmonic_infrared_bands_[cm⁻¹,km/mol]": [[247, 26], [599, 58], [727, 232], [2020, 88], [2033, 165]], "atoms_Å": "Ga 0.000 0.000 0.000; H -0.297 -0.222 -1.498; H 1.023 0.953 0.653; I -1.354 -1.364 1.578"}}], "notes_on_the_results": {"remarks": ["The dimer is bridged by 2 I."]}, "run_times": ["search over shapes, conformers and spins, with the learned potential OrbMol-v2, 2 runs (4 to 8 atoms): 16 to 61 s each on 4 vCPUs (Intel Xeon).", "PBE0-D3(BJ) relaxations and vibrations, in the DFT code (8 atoms): 782 s on 8 vCPUs (AMD EPYC).", "single points in four functionals, with PBE0's charges and bond orders, in the DFT code (8 atoms): 104 s on 8 vCPUs (AMD EPYC).", "PBE0-D3(BJ) relaxations and vibrations, in the DFT code (4 atoms): 125 s on 4 vCPUs (AMD EPYC).", "single points in four functionals, with PBE0's charges and bond orders, in the DFT code (4 atoms): 46 s on 4 vCPUs (AMD EPYC).", "PBE0 single points without and with spin–orbit coupling, in the DFT code, 2 runs (4 to 8 atoms): 8 to 21 s each on 4 vCPUs (AMD EPYC).", "CCSD(T) in a triple-zeta basis, and MP2 in a quadruple-zeta one, in the DFT code (8 atoms): 75 s on 16 vCPUs (AMD EPYC).", "CCSD(T) in a triple-zeta basis, and MP2 in a quadruple-zeta one, in the DFT code (4 atoms): 16 s on 8 vCPUs (AMD EPYC)."]}